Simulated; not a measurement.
{"formula": "Hf", "space_group": "P6_3/mmc", "property": "orbital make-up of the electronic states", "method": {"name": "r²SCAN, with Löwdin's projections of the states", "program": "our DFT code", "known_error": "In our tests on 61 crystals, our DFT code and VASP agreed within 0.05 eV on a centre and 1 point on a share nine times in ten, but another choice of orbitals often changes a share by 10 to 60% of itself, and typically moves a centre by 0.1 eV, or by 0.3 for an early metal's d and 0.7 for a metal's p."}, "notes": ["Our DFT code projects the states on free atoms' orbitals, made orthogonal by Löwdin's method, and our own script averages over energy, so counts and shares are approximate.", "A shell's centre is the mean energy of the middle 80% of its filled states, over all its element's atoms, and its marks are the means around their 10% and 90% points. Its count includes its share of the bonds, so a formally empty shell has one too.", "Energies are from the Fermi level, and states are counted down to −17 eV. A shell may have gaps between its marks, so its centre is a mean and needn't be a level. Weight in a distant band can pull a mark far out, and the centre too.", "Densities of states are of both spins, and are converged to about 5%, except beside narrow peaks and in dips. Those at the Fermi level are averaged over about 0.1 eV, so beside a steep edge they take in its tail.", "The rest of the states lies in shells that aren't named, such as most elements' outer s, or in no orbital, as between the atoms. Most metals' empty p shells aren't projected on, so their neighbours' counts and shares take in part of that weight.", "These states are calculated without spin–orbit coupling, which would split Hf 5d.", "The remaining notes are on the crystal's structure and ground state.", "A crystal with this formula and space group has been made, but this one began from another, predicted structure, and needn't have the same arrangement of atoms."], "values": {"filled_shells": {"Hf 5d": {"electrons_per_atom": 3.0, "centre_eV": -1.67, "lower_mark_eV": -3.4, "upper_mark_eV": -0.4}}, "states_at_the_fermi_level_per_eV_per_atom": 1.04, "mean_states_per_eV_per_atom_in_ranges_from_the_fermi_level": {"−1.5 to 0 eV": 1.08, "−0.3 to 0 eV": 0.89, "0 to 0.3 eV": 1.36, "0 to 1.5 eV": 1.17}, "shares_at_the_fermi_level_percent": {"Hf 5d": 90, "the rest": 10}, "states_at_the_fermi_level_per_eV_per_atom_of_its_element": {"Hf 5d": 0.94}}, "structure": {"cell": {"a": 3.193, "c": 10.196}, "sites": [["Hf", "2a", 0, 0, 0], ["Hf", "2c", "1/3", "2/3", 0.25]], "relaxed_in": "r²SCAN", "starting_structure": "a calculated one from the Alexandria database"}, "ground_state": {"method": "r²SCAN", "program": "our DFT code", "energy_above_hull_meV_per_atom": 55, "magnetic_order": "none"}, "notes_on_the_results": {"notes": ["Within 1.5 eV of the Fermi level the density of states, per eV and atom and averaged over about 0.1 eV, is highest (1.51) at +0.40 eV. Within 1.5 eV of the Fermi level it is lowest (0.86) at −0.20 eV.", "The remaining notes are on the crystal's structure and ground state.", "Another structure of this formula, a measured one (COD 1539076) in space group P6_3/mmc too but with its atoms arranged differently, lies 55 meV per atom below the crystal."]}, "run_times": {"this_property": ["Our DFT code, r²SCAN single point with density of states (4 atoms, 676 k-points, 4,032-point k-mesh for the density of states): 29 s on 4 vCPUs (AMD EPYC)."]}}